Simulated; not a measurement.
{"formula": "Rb2PaNpO6", "space_group": "P4/mmm", "property": "electric field gradients and quadrupole couplings", "method": {"name": "r²SCAN", "program": "dft", "known_error": "In our tests on 74 crystals, none a known magnet or with a U, 83 quadrupole couplings lay typically 10% from the measured ones, but small ones can be far off, and in four salts with nearly degenerate d orbitals Fe's Mössbauer splittings were mostly 1.6 to 3 times too large."}, "notes": ["The gradients are for atoms at rest. Vzz is the tensor's principal value of largest size. A coupling is the size of eQVzz/h, for the isotope's tabulated quadrupole moment Q (Stone, IAEA, INDC(NDS)-0833, 2021). A site's number counts its element's sites in the structure's order.", "Spin–orbit coupling is left out, which can move the gradients at and beside Pa and Np. In our tests it moved some heavy elements' by next to nothing, and Bi's in Bi₂Se₃ by over half.", "The gradients are those of the magnetic state, whose order, uneven filling of the orbitals or slight distortion can give a site a gradient or an asymmetry that the structure's symmetry forbids. Where it makes a site's atoms differ, the largest is given. An NQR line leaves out the hyperfine field of that order, which would split it.", "The remaining notes are on the crystal's structure and ground state.", "Few compounds of Pa have been made, so a missing competing phase is likelier than usual.", "A partly filled 5f shell has several states in r²SCAN, and a calculation can end in one that is up to 0.1 eV per atom above the lowest, with another gap and another ranking of the magnetic orders.", "The ground state's moments on neptunium are the spins alone, without the orbital moments that spin–orbit coupling brings. The real moments on neptunium, and their order, may be quite different, or they may vanish.", "r²SCAN puts the filled 5f levels of neptunium too high and the empty ones too low, so the real gap may be much wider than r²SCAN's, as it was by 1.5 to 2 eV in our tests of three dioxides.", "With spin–orbit coupling a gap in r²SCAN is usually too narrow, so it needn't be nearer the real one than the gap without.", "r²SCAN can choose the wrong magnetic order, or give one to a crystal that really has none."], "caution": "Some of these results are doubtful; see the notes after them.", "values": {"sites": {"Rb": {"Vzz_1e21_V_per_m2": -0.01, "asymmetry": 0.0, "Vzz_axis": "along c", "isotope": "87Rb", "quadrupole_coupling_size_MHz": 0.031, "highest_NQR_line_MHz": 0.015}, "Pa": {"Vzz_1e21_V_per_m2": null}, "Np": {"Vzz_1e21_V_per_m2": null}, "O1": {"Vzz_1e21_V_per_m2": -2.94, "asymmetry": 0.97, "isotope": "17O", "quadrupole_coupling_size_MHz": 1.82, "highest_NQR_line_MHz": 0.483}, "O2": {"Vzz_1e21_V_per_m2": 0.44, "asymmetry": 0.84, "isotope": "17O", "quadrupole_coupling_size_MHz": 0.273, "highest_NQR_line_MHz": 0.074}, "O3": {"Vzz_1e21_V_per_m2": 2.11, "asymmetry": 0.0, "isotope": "17O", "quadrupole_coupling_size_MHz": 1.31, "highest_NQR_line_MHz": 0.392}}}, "structure": {"cell": {"a": 4.349, "c": 8.661}, "sites": [["Rb", "2g", 0, 0, 0.2574], ["Pa", "1c", 0.5, 0.5, 0], ["Np", "1d", 0.5, 0.5, 0.5], ["O", "2e", 0, 0.5, 0.5], ["O", "2f", 0, 0.5, 0], ["O", "2h", 0.5, 0.5, 0.2543]], "relaxed_in": "r²SCAN", "starting_structure": "a calculated one from the Alexandria database"}, "ground_state": {"method": "r²SCAN", "program": "dft", "energy_above_hull_meV_per_atom": 44, "magnetic_order": "antiferromagnetic"}, "notes_on_the_results": {"notes": ["In 10²¹ V/m², Vzz comes out as +8.88 (asymmetry 0.00) at Pa and −9.19 (asymmetry 0.00) at Np. That isn't given as a value, since the f shell may be partly filled, and this calculation can't be relied on for which of its orbitals are filled.", "Where the asymmetry is near 1, Vzz's sign and axis say little."]}, "run_times": {"this_property": ["r²SCAN single point with electric field gradients (20 atoms, 256 k-points, spin-polarised): 2.3 min on 16 vCPUs (Intel Xeon)."]}}